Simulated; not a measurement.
{"formula": "AgHg3F7", "space_group": "C2/m", "property": "refractive index and optical absorption", "method": {"name": "r²SCAN by independent particles, moved to HSE06's gap, without excitons, local fields, phonons or spin–orbit coupling", "program": "dft", "known_error": "In our tests on 54 crystals with direct gaps over 1.2 eV, it missed the refractive index measured below the gap by 3% on average, while Abbe numbers were about a quarter too high, and absorption near the edge was often only half the measured."}, "notes": ["The onsets share the error of HSE06's gap. In our tests on 80 compounds of Cu or Ag, HSE06 missed the measured gap by 0.35 eV on average, and was usually too narrow.", "The remaining notes are on the crystal's structure and ground state.", "r²SCAN puts Cu's and Ag's filled d levels too high, so such a compound's gap is typically 1 to 2 eV too narrow, and can close."], "caution": "Some of these results are doubtful; see the notes after them.", "structure": {"cell": {"a": 7.677, "b": 8.192, "c": 6.447, "beta": 121.92}, "sites": [["Ag", "2a", 0, 0, 0], ["Hg", "2b", 0, 0.5, 0], ["Hg", "4h", 0, 0.2701, 0.5], ["F", "2c", 0, 0, 0.5], ["F", "4i", 0.3545, 0, 0.2427], ["F", "8j", 0.1384, 0.2751, 0.2457]], "relaxed_in": "r²SCAN", "starting_structure": "a calculated one from the Alexandria database"}, "values": {"refractive_index_at_long_wavelengths": 1.75, "electronic_permittivity": 3.07, "refractive_index_at_589_nm": 1.81, "refractive_index_at_589_nm_by_polarisation": {"at 15° from c": 1.78, "at 47° from a": 1.79, "along b": 1.85}, "birefringence_at_long_wavelengths": 0.065, "birefringence_at_589_nm": 0.077, "abbe_number": null, "onset_of_direct_absorption_at_1_per_μm_eV": 2.41, "onset_above_band_gap_eV": 0.71, "onset_of_direct_absorption_at_10_per_μm_eV": 4.72, "direct_absorption_at_589_nm_per_μm": 0.74, "efficiency_of_an_ideal_solar_cell_0.5_μm_thick_by_direct_absorption_percent": 14.5}, "ground_state": {"method": "r²SCAN", "program": "dft", "energy_above_hull_meV_per_atom": 51, "magnetic_order": "none"}, "notes_on_the_results": {"notes": ["Every transition is moved up by 1.45 eV, which makes the least direct gap 1.76 eV, as in HSE06. The band gap in HSE06 is 1.70 eV, and without phonons nothing is absorbed between the two.", "The transition across r²SCAN's least direct gap, at Γ, is forbidden or nearly so: its Kane energy 2|p|²/m is under 0.01 eV. The first transition at that point whose mean Kane energy is 1 eV or more lies 2.91 eV higher.", "Direct absorption that is under 1 per μm, but can still matter in a thick piece, begins at the least direct gap of 1.76 eV.", "Some polarisation reaches 1 per μm at 1.91 eV, and at 3.02 eV all of them do, a spread of 1.11 eV. The first polarisation lies along b and the last at 15° from c, 90° apart.", "Up to 9 eV, the mean ε₂, smoothed by 0.1 eV, has a peak of 1.7 at 6.7 eV.", "Light of 589 nm lies above the direct gap, so the index there is the real part of a complex one, which we haven't tested and which can change fast with the wavelength. The mean index doesn't rise from 656 nm to 486, where it is 1.81 and 1.81, so it has no Abbe number.", "Sunlight (AM1.5G) offers 22.5 mA/cm² above the band gap of 1.70 eV, of which a film 500 nm thick on a mirror, with no reflection at its front, absorbs 11.4 by direct transitions. With only the radiative loss of a perfect absorber with that gap, a film's efficiency would be 14.5%. That is as uncertain as the absorption near the edge.", "The shift exceeds the gap that it corrects, so the strength of the absorption near the edge is uncertain. If p, d or f levels of Hg form a band edge, spin–orbit coupling mixes them, which can brighten a weak or forbidden transition, though not one that parity forbids, and can shrink the spread between polarisations.", "Spin–orbit coupling, which is left out, narrows the least direct gap by 0.08 eV, and may move the onsets by as much."]}, "run_times": {"this_property": ["HSE06 single point with band energies (11 atoms, 100 k-points, bands at 4 k-points): 27 s on 16 vCPUs (Intel Xeon).", "r²SCAN single point with independent-particle optics (11 atoms, 200 k-points, 100-point k-mesh for the optics, 101 bands, k·p interpolation between the k-points): 88 s on 4 vCPUs (Intel Xeon).", "r²SCAN single point with independent-particle optics (11 atoms, 200 k-points, 1 k-point for the optics, 14 empty bands): 48 s on 4 vCPUs (Intel Xeon).", "Together these used 16 vCPU-minutes."]}}